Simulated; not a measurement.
{"formula": "Nd3UO6Cl3", "space_group": "P6_3/m", "property": "surface energy and band edges", "of": {"face": "(1 1 -2 0)", "termination": "Cl, with Cl at 0.62 Å, half a plane of Nd at 0.89 Å, 2 O at 1.70 Å and Nd at 1.94 Å beneath it as cut"}, "method": {"name": "r²SCAN on a slab, with HSE06 for the band edges that are marked so", "program": "our DFT code", "known_error": "In our tests on ten faces, ionisation energies were on average 0.4 eV off in HSE06 and 0.8 in r²SCAN, and up to 1.1 and 1.7 too low (MgO), and seven faces' affinities 0.3 and 0.4 eV off on average, and up to 0.9 and 1.2; the surface energy is untested."}, "notes": ["The cut isn't flat, but goes round some atoms.", "The cut breaks 8.8 Nd–Cl (2.99 to 3.05 Å) and 8.8 Nd–O (2.51 Å) bonds per nm², for the two new faces together.", "The band edges leave out the 4f levels of Nd, which may really lie in the gap and set the ionisation energy or the affinity.", "The slab is bare and stoichiometric. A learned potential (PET-OMat) chose its cut and starting positions, from which r²SCAN relaxed it, with its middle held. A reconstruction may have been missed.", "The remaining notes are on the crystal's structure and ground state.", "Nd is calculated as trivalent, with its 4f electrons held in the core, so their moment and levels are left out. Its PAW file is pslibrary's, regenerated with an added f projector that was set by agreement with VASP.", "Where empty 5f levels set the gap, that in r²SCAN can be far narrower than a hybrid functional's, and we haven't tested it against measurement.", "With spin–orbit coupling a gap in r²SCAN is usually too narrow, so it needn't be nearer the real one than the gap without.", "The ground state's values with spin–orbit coupling are our DFT code's without it, plus the changes that VASP finds in r²SCAN, since our DFT code can't add it with our PAW files that hold 4f electrons in the core."], "caution": "The crystal's structure or ground state is in some doubt; see the notes after the results.", "values": {"surface_energy_J_per_m2": 0.55, "ionisation_energy_eV": 6.12, "electron_affinity_eV": 4.41, "ionisation_energy_hse06_eV": 6.84, "electron_affinity_hse06_eV": 3.84, "gap_at_face_eV": 1.7, "tensile_surface_stress_averaged_over_directions_N_per_m": 0.3, "outer_atoms_move_out_from_slab_middle_A": {"Cl": 0.02}}, "structure": {"cell": {"a": 9.412, "c": 5.552}, "sites": [["Nd", "6h", 0.4047, 0.0905, 0.25], ["U", "2c", "1/3", "2/3", 0.25], ["O", "12i", 0.151, 0.5164, 0.006], ["Cl", "6h", 0.0587, 0.8104, 0.25]], "relaxed_in": "r²SCAN", "starting_structure": "a calculated one from the Materials Project", "slab": {"atoms": 130, "thickness_A": 23.5, "surface_cell": {"a": 5.55, "b": 16.3, "gamma": 90.0}}}, "ground_state": {"method": "r²SCAN", "program": "our DFT code", "energy_above_hull_meV_per_atom": 0, "magnetic_order_without_4f_moments": "none"}, "notes_on_the_results": {"notes": ["The band edges in HSE06 rest on its gap for the crystal, of 3.00 eV. Spin–orbit coupling, which is left out, may narrow this gap, as it does those of UO₃'s forms by 0.4 to 1.0 eV (Wei et al., 2025). Without it, HSE06's gaps for four of those are 0.3 to 1.3 eV wider than the measured ones.", "The values leave out spin–orbit coupling, which takes the crystal's gap from 1.70 to 1.43 eV, and can move both band edges.", "The remaining notes are on the crystal's structure and ground state.", "The ground state's band edges weren't searched for again with spin–orbit coupling, so its gap with that may be too wide."]}, "run_times": {"this_property": ["The learned potential PET-OMat, first guess at the structure, which DFT may not use (26 atoms): 8 s on 4 vCPUs (AMD EPYC).", "The learned potential PET-OMat, screening and relaxations of candidate slabs, 4 runs: from 2.4 min (at most 128 atoms, 1 face) to 8.4 min (at most 128 atoms, 11 faces) on 16 vCPUs (AMD EPYC), summing to 19 min.", "Our DFT code, r²SCAN relaxation in a fixed cell, 6 runs (cell with vacuum): from 29 s (52 atoms, 6 k-points, 8 steps) to 2.7 min (104 atoms, 3 k-points, 7 steps) on 16 vCPUs, summing to 7.8 min.", "Our DFT code, r²SCAN single point, 8 runs (cell with vacuum): from 20 s (52 atoms, 6 k-points) to 2.8 min (156 atoms, 4 k-points) on 16 vCPUs (Intel Xeon), summing to 11 min.", "Our DFT code, r²SCAN single point, 3 runs (26 atoms): from 41 s (36 k-points) to 60 s (32 k-points) on 4 vCPUs (Intel Xeon), summing to 2.5 min.", "Our DFT code, r²SCAN single point with band energies, 3 runs (cell with vacuum): from 85 s (78 atoms, 12 k-points, bands at 18 k-points) to 7.2 min (130 atoms, 8 k-points, bands at 18 k-points) on 16 vCPUs (Intel Xeon), summing to 15 min.", "Our DFT code, r²SCAN single point with band energies (26 atoms, 36 k-points, bands at 1 k-point): 35 s on 4 vCPUs (Intel Xeon).", "Our DFT code, HSE06 single point, 3 runs: from 3.4 min (26 atoms, 36 k-points) to 67 min (78 atoms, 3 k-points, cell with vacuum) on 16 vCPUs (Intel Xeon), summing to 86 min.", "Together these used 37 vCPU-hours.", "These runs were for 3 cuts of its faces together."]}}